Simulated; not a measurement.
{"formula": "BaSr2Al2As4", "space_group": "C2/m", "property": "electric field gradients and quadrupole couplings", "method": {"name": "r²SCAN+rVV10", "program": "dft", "known_error": "In our tests on 74 crystals, 83 quadrupole couplings of various elements lay typically 10% from the measured ones, and within 25% four times in five, though small ones can be far off."}, "notes": ["The gradients are for atoms at rest. Vzz is the tensor's principal value of largest size. A coupling is the size of eQVzz/h, for the isotope's tabulated quadrupole moment Q (Stone, IAEA, INDC(NDS)-0833, 2021). A site's number counts its element's sites in the structure's order."], "caution": "Some of these results are doubtful; see the notes after them.", "structure": {"cell": {"a": 17.068, "b": 4.123, "c": 8.622, "beta": 120.14}, "sites": [["Ba", "2a", 0, 0, 0], ["Sr", "4i", 0.115, 0, 0.6494], ["Al", "4i", 0.3287, 0, 0.6212], ["As", "4i", 0.2243, 0, 0.2807], ["As", "4i", 0.4831, 0, 0.6907]], "relaxed_in": "r²SCAN+rVV10", "starting_structure": "a calculated one from the Alexandria database"}, "values": {"sites": {"Ba": {"Vzz_1e21_V_per_m2": 11.4, "asymmetry": 0.82, "isotope": "137Ba", "quadrupole_coupling_size_MHz": 65.1, "highest_NQR_line_MHz": 36.0}, "Sr": {"Vzz_1e21_V_per_m2": 4.87, "asymmetry": 0.37, "isotope": "87Sr", "quadrupole_coupling_size_MHz": 35.9, "highest_NQR_line_MHz": 5.92}, "Al": {"Vzz_1e21_V_per_m2": -1.52, "asymmetry": 0.14, "isotope": "27Al", "quadrupole_coupling_size_MHz": 5.41, "highest_NQR_line_MHz": 1.62}, "As1": {"Vzz_1e21_V_per_m2": -6.46, "asymmetry": 0.53, "Vzz_axis": "at 65° to its shortest bond (to Al)", "isotope": "75As", "quadrupole_coupling_size_MHz": 48.5, "highest_NQR_line_MHz": 25.4}, "As2": {"Vzz_1e21_V_per_m2": 11.2, "asymmetry": 0.22, "Vzz_axis": "towards a neighbouring Al", "isotope": "75As", "quadrupole_coupling_size_MHz": 83.9, "highest_NQR_line_MHz": 42.3}}}, "ground_state": {"method": "r²SCAN+rVV10", "program": "dft", "energy_above_hull_meV_per_atom": 112, "magnetic_order": "none"}, "notes_on_the_results": {"notes": ["By Löwdin's projections, As1's p orbital along the axis of Vzz holds 1.37 electrons, and the two across it 1.29 each on average; As2's p orbital along the axis of Vzz holds 1.22 electrons, and the two across it 1.40 each on average. These counts move charge from anions to cations, so they compare only between sites with like neighbours, and to about 0.03 electron. In our tests an imbalance of under 0.2 electron followed the gradient poorly.", "Where the asymmetry is near 1, Vzz's sign and axis say little.", "The remaining notes are on the crystal's structure and ground state.", "At its size, the gap in r²SCAN+rVV10 is typically 20 to 40% too narrow, by our tests, and can be under half the real one."]}, "run_times": {"this_property": ["r²SCAN+rVV10 single point with electric field gradients (9 atoms, 160 k-points): 25 s on 4 vCPUs (Intel Xeon).", "r²SCAN+rVV10 single point (9 atoms, 160 k-points): 53 s on 4 vCPUs (Intel Xeon).", "Together these used 5.2 vCPU-minutes."]}}